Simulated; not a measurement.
{"formula": "La2MnZnN", "space_group": "P4/mmm", "property": "orbital make-up of the electronic states", "method": {"name": "r²SCAN, with Löwdin's projections of the states", "program": "our DFT code", "known_error": "In our tests on 61 crystals, our DFT code and VASP agreed within 0.05 eV on a centre and 1 point on a share nine times in ten, but another choice of orbitals often changes a share by 10 to 60% of itself, and typically moves a centre by 0.1 eV, or by 0.3 for an early metal's d and 0.7 for a metal's p."}, "notes": ["Our DFT code projects the states on free atoms' orbitals, made orthogonal by Löwdin's method, and our own script averages over energy, so counts and shares are approximate.", "A shell's centre is the mean energy of the middle 80% of its filled states, over all its element's atoms, and its marks are the means around their 10% and 90% points. Its count includes its share of the bonds, so a formally empty shell has one too.", "What a shell has below the lowest energy that is counted, as in the 2s bands of N, O and F, is left out, so its count can be short.", "In our tests against measurement (in arXiv:1505.05245 and arXiv:2007.11150), r²SCAN put the d states of Zn and Cd 1.6 to 3.2 eV too high.", "Energies are from the Fermi level, and states are counted down to −12 eV, or −17 for Zn 3d. A shell may have gaps between its marks, so its centre is a mean and needn't be a level. Weight in a distant band can pull a mark far out, and the centre too.", "Densities of states are of both spins, and are converged to about 5%, except beside narrow peaks and in dips. Those at the Fermi level are averaged over about 0.1 eV, so beside a steep edge they take in its tail.", "The rest of the states lies in shells that aren't named, such as most elements' outer s, or in no orbital, as between the atoms. Most metals' empty p shells aren't projected on, so their neighbours' counts and shares take in part of that weight.", "The d shell of La is wide enough to take in part of the neighbours' states, so its weight in the filled states and at the Fermi level can be too high.", "The f shell of La is empty in the free atom, so its count is mixed in from other states, and its weight in the filled states and at the Fermi level depends much on the projection.", "The remaining notes are on the crystal's structure and ground state.", "r²SCAN can give a metal moments that are too large, or that the real one lacks, and can choose the wrong order."], "values": {"filled_shells": {"La 5d": {"electrons_per_atom": 2.3, "centre_eV": -1.95, "lower_mark_eV": -4.7, "upper_mark_eV": -0.4}, "La 4f": {"electrons_per_atom": 0.2, "centre_eV": -1.75, "lower_mark_eV": -4.5, "upper_mark_eV": -0.3}, "Mn 3d": {"electrons_per_atom": 5.4, "centre_eV": -3.09, "lower_mark_eV": -5.0, "upper_mark_eV": -1.4}, "Zn 3d": {"electrons_per_atom": 9.9, "centre_eV": -7.23, "lower_mark_eV": -7.3, "upper_mark_eV": -7.2}, "N 2p": {"electrons_per_atom": 4.1, "centre_eV": -4.01, "lower_mark_eV": -5.8, "upper_mark_eV": -2.0}}, "states_at_the_fermi_level_per_eV_per_atom": 0.29, "mean_states_per_eV_per_atom_in_ranges_from_the_fermi_level": {"−1.5 to 0 eV": 0.51, "−0.3 to 0 eV": 0.36, "0 to 0.3 eV": 0.41, "0 to 1.5 eV": 0.77}, "shares_at_the_fermi_level_percent": {"La 5d": 52, "Mn 3d": 13, "La 4f": 9, "N 2p": 3, "Zn 3d": 1, "the rest": 23}, "states_at_the_fermi_level_per_eV_per_atom_of_its_element": {"La 5d": 0.38, "La 4f": 0.062, "Mn 3d": 0.19, "Zn 3d": 0.007, "N 2p": 0.038}}, "structure": {"cell": {"a": 5.284, "c": 3.812}, "sites": [["La", "2e", 0, 0.5, 0.5], ["Mn", "1a", 0, 0, 0], ["Zn", "1c", 0.5, 0.5, 0], ["N", "1b", 0, 0, 0.5]], "relaxed_in": "r²SCAN", "starting_structure": "a calculated one from the Alexandria database"}, "ground_state": {"method": "r²SCAN", "program": "our DFT code", "energy_above_hull_meV_per_atom": 2, "magnetic_order": "antiferromagnetic"}, "notes_on_the_results": {"notes": ["Within 1.5 eV of the Fermi level the density of states, per eV and atom and averaged over about 0.1 eV, is highest (1.41) at the upper end of that range. Within 1.5 eV of the Fermi level it is lowest (0.28) at +0.05 eV."]}, "run_times": {"this_property": ["Our DFT code, r²SCAN single point with density of states (10 atoms, 245 k-points, 1,521-point k-mesh for the density of states, spin-polarised): 19 s on 16 vCPUs (AMD EPYC)."]}}